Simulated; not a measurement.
{"formula": "Ti5RuIr4", "space_group": "P4/mmm", "property": "Mössbauer parameters", "of": {"nucleus": "99Ru"}, "method": {"name": "r²SCAN", "program": "dft", "known_error": "In our tests its isomer shifts missed 11 measured ones by 0.06 mm/s on average, of a range of 1.9."}, "notes": ["The parameters are for atoms at rest. Velocities are for the γ ray of 89.4 keV. The coupling is eQVzz, for the excited level's tabulated quadrupole moment Q of +231 mb (Stone, IAEA, INDC(NDS)-0833, 2021).", "The isomer shift is against Ru metal, from the density at the nucleus by a straight line that is fitted to the measured shifts of 11 sites. Four of those are complex ions, which we calculated in salts of our own choice. We haven't compared this nucleus's calculated couplings with measured ones.", "Spin–orbit coupling is left out, which can move the gradients at and beside Ir. In our tests it moved some heavy elements' by next to nothing, and Bi's in Bi₂Se₃ by over half."], "structure": {"cell": {"a": 3.162, "c": 14.829}, "sites": [["Ti", "1a", 0, 0, 0], ["Ti", "2g", 0, 0, 0.1993], ["Ti", "2g", 0, 0, 0.4002], ["Ru", "1d", 0.5, 0.5, 0.5], ["Ir", "2h", 0.5, 0.5, 0.0994], ["Ir", "2h", 0.5, 0.5, 0.2986]], "relaxed_in": "r²SCAN", "starting_structure": "a calculated one from the Alexandria database"}, "values": {"sites": {"Ru": {"isomer_shift_mm_per_s": -0.04, "quadrupole_coupling_mm_per_s": -0.23, "Vzz_1e21_V_per_m2": -3.02, "asymmetry": 0, "Vzz_axis": "along c (towards a neighbouring Ir)"}}}, "ground_state": {"method": "r²SCAN", "program": "dft", "energy_above_hull_meV_per_atom": 76, "magnetic_order": "none"}, "notes_on_the_results": {"notes": ["By Löwdin's projections, Ru's d orbitals hold 7.42 electrons, and dxy + dx²−y² − (dxz + dyz)/2 − dz² is 0.00, with z along the axis of Vzz. These counts move charge from anions to cations, so they compare only between sites with like neighbours, and to about 0.03 electron. A positive imbalance makes Vzz more positive, but uneven p orbitals, which aren't counted, often outweigh it."]}, "run_times": {"this_property": ["r²SCAN single point with electric field gradients (10 atoms, 2,592 k-points): 18 s on 16 vCPUs (AMD EPYC).", "r²SCAN single point with electric field gradients (10 atoms, 1,176 k-points): 29 s on 4 vCPUs (AMD EPYC).", "r²SCAN single point (10 atoms, 576 k-points): 18 s on 4 vCPUs (AMD EPYC).", "Together these used 7.9 vCPU-minutes."]}}